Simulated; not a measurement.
{"formula": "Y2Ag3", "space_group": "I4/mmm", "property": "relaxed structure and formation energy", "method": {"name": "r²SCAN", "program": "dft", "known_error": "On alloys and other crystals with few anions or none in our tests, it missed measured formation enthalpies by 0.05 eV per atom and volumes by 1.5% on average. Its competing phases and elements may have used one too. Put on one zero, their energies agreed within 0.13 meV per atom in nine of ten, but about one magnetic run in fifty ended in another state."}, "notes": ["A learned potential took the relaxation's first steps, and DFT finished it. No distortion of lower symmetry was looked for, except any that an order of spins or orbitals brings, so the crystal may be unstable against one.", "The hull is built from a list of measured and predicted phases of these elements, in the same method. Most of those were relaxed by a learned potential and then loosely by DFT, which in a few left the potential's cell as it was.", "In our tests the cohesive energies of 22 transition metals missed by 0.4 eV per atom on average, and a compound carries its elements' errors in proportion.", "The states at the Fermi level are averaged over about 0.1 eV.", "A label such as Ag1 counts that element's sites, in the structure's order.", "The formation energy is relative to hcp Y (ferromagnetic in r²SCAN, unlike the real metal; the moments lower that metal by about 40 meV per Y atom) and fcc Ag.", "Our list of phases has no other structure of this formula, so none was compared."], "values": {"formation_energy_eV_per_atom": -0.301, "energy_above_hull_meV_per_atom": 18, "cohesive_energy_eV_per_atom": 3.67, "band_gap_eV": 0.0, "states_at_fermi_level_per_eV_per_atom": 0.63, "unenhanced_sommerfeld_coefficient_mJ_per_K2_per_mol_of_atoms": 1.49, "density_g_per_cm3": 7.45, "volume_Å3_per_atom": 22.34, "magnetic_order": "none", "dimensions_of_bonding": 3, "is_polar": false, "nearest_neighbours_Å": {"Ag–Ag": 2.96, "Y–Ag": 3.06}, "neighbours": {"Y": "9 Ag (1 at 3.06, 4 at 3.08 and 4 at 3.15 Å) and 5 Y (1 at 3.58 and 4 at 3.67 Å)", "Ag1": "8 Y at 3.15 Å and 6 Ag (2 at 3.44 and 4 at 3.67 Å)", "Ag2": "5 Ag (4 at 2.96 and 1 at 3.44 Å) and 5 Y (1 at 3.06 and 4 at 3.08 Å)"}, "lowest_mixture_of_other_formulas": [{"formula": "YAg2", "space_group": "I4/mmm", "share_of_atoms": 0.6, "formation_energy_eV_per_atom": -0.315, "structure_is_from": "the Materials Project"}, {"formula": "YAg", "space_group": "Pm-3m", "share_of_atoms": 0.4, "formation_energy_eV_per_atom": -0.323, "structure_is_from": "the Materials Project"}], "energy_above_that_mixture_meV_per_atom": 18}, "structure": {"cell": {"a": 3.671, "c": 16.58}, "sites": [["Y", "4e", 0, 0, 0.3921], ["Ag", "2a", 0, 0, 0], ["Ag", "4e", 0, 0, 0.2073]], "relaxed_in": "r²SCAN", "before_relaxation": {"source": "a calculated one from the Alexandria database", "space_group": "I4/mmm", "cell": {"a": 3.678, "c": 16.864}, "sites": [["Y", "4e", 0, 0, 0.3923], ["Ag", "2a", 0, 0, 0], ["Ag", "4e", 0, 0, 0.2068]]}}, "notes_on_the_results": {"notes": ["The relaxed crystal is itself among the listed phases, one from Alexandria.", "No lower state came from starting with parallel or opposed spins."]}, "run_times": {"relaxation_and_ground_state": ["The learned potential PET-MAD, first guess at the structure, which DFT may not use (5 atoms): 14 s on 4 vCPUs (Intel Xeon).", "r²SCAN single point, 12 runs: from 6 s (5 atoms, 400 k-points, light settings) to 26 s (10 atoms, 200 k-points, spin-polarised, light settings) on 4 vCPUs, summing to 2.9 min.", "r²SCAN relaxation (5 atoms, 400 k-points, 4 steps): 13 s on 4 vCPUs (AMD EPYC).", "r²SCAN single point with band energies (5 atoms, 512 k-points, bands at 184 k-points): 15 s on 4 vCPUs (AMD EPYC).", "Together these used 14 vCPU-minutes."]}}